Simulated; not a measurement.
{"formula": "Ta2Ni3S8", "space_group": "Pbam", "property": "Seebeck coefficient against doping and temperature", "of": {"carriers": "holes"}, "method": {"name": "Boltzmann equation at a constant relaxation time, on r²SCAN's bands with spin–orbit coupling", "program": "The DFT code and BoltzTraP2 26.3.1", "known_error": "In our tests on 18 doped crystals with gaps under 1 eV in r²SCAN, it missed 76 measured coefficients by 24 μV/K in the median, and nine in ten by under 100. Our checks add no k-points between the lines that a note describes, so a value can occasionally be off by several times what they show, above all where many bands cross near an edge, as in a supercell."}, "notes": ["Each mass is that of one parabolic band with as many holes and the same conductivity or Seebeck coefficient. Those are of the holes alone, and count the undoped crystal's own among them.", "The values without an axis are for grains of all orientations side by side.", "While one sign of carrier conducts, the coefficient depends on how the relaxation time changes with energy, and not on its length. The second set of values has scattering in proportion to the density of states, which in doped crystals missed measurements by more, nearly always falling short, and sometimes had the wrong sign.", "Doping only moves the Fermi level in the static crystal's bands, which is crude at 10²¹ per cm³. Phonon drag and polarons are left out, and whether the crystal can be so doped or so heated isn't calculated."], "caution": "Some of these results are doubtful; see the notes after them.", "values": {"net_doping_per_cm3": [1e+18, 1e+19, 1e+20, 1e+21], "seebeck_coefficient_microvolt_per_K": {"300 K": [665, 467, 273, 92], "600 K": [91, 529, 346, 158], "900 K": [-319, -130, 359, 204]}, "seebeck_coefficient_with_scattering_by_density_of_states_microvolt_per_K": {"300 K": [592, 394, 209, 95], "600 K": [-212, 476, 313, 134], "900 K": [-394, -297, 286, 166]}, "seebeck_coefficient_by_axis_microvolt_per_K": {"a": {"300 K": [656, 458, 263, 79], "600 K": [361, 519, 328, 135], "900 K": [-224, 10, 352, 181]}, "b": {"300 K": [641, 443, 246, 46], "600 K": [415, 498, 305, 112], "900 K": [-168, 70, 344, 175]}, "c": {"300 K": [694, 496, 302, 124], "600 K": [-97, 550, 378, 185], "900 K": [-363, -208, 368, 223]}}, "conductivity_over_relaxation_time_1e18_per_ohm_m_s": {"300 K": [0.01, 0.1, 0.95, 7.0], "600 K": [0.014, 0.071, 0.69, 6.0], "900 K": [0.27, 0.22, 0.6, 5.3]}, "conductivity_over_relaxation_time_by_axis_1e18_per_ohm_m_s": {"a": {"300 K": [0.0098, 0.097, 0.92, 6.3], "600 K": [0.0093, 0.062, 0.6, 4.8], "900 K": [0.14, 0.13, 0.47, 4.0]}, "b": {"300 K": [0.0093, 0.092, 0.87, 5.0], "600 K": [0.0071, 0.05, 0.48, 3.4], "900 K": [0.086, 0.084, 0.34, 2.8]}, "c": {"300 K": [0.011, 0.11, 1.1, 9.6], "600 K": [0.026, 0.1, 0.99, 9.6], "900 K": [0.58, 0.44, 0.99, 9.3]}}, "undoped_seebeck_coefficient_microvolt_per_K": {"600 K": -457, "900 K": -334}, "undoped_seebeck_coefficient_with_scattering_by_density_of_states_microvolt_per_K": {"600 K": -562, "900 K": -400}, "undoped_seebeck_coefficient_by_axis_microvolt_per_K": {"a": {"600 K": -225, "900 K": -248}, "b": {"600 K": null, "900 K": -194}, "c": {"600 K": -550, "900 K": -374}}, "undoped_conductivity_over_relaxation_time_1e18_per_ohm_m_s": {"600 K": 0.018, "900 K": 0.28}, "undoped_conductivity_over_relaxation_time_by_axis_1e18_per_ohm_m_s": {"a": {"600 K": 0.008, "900 K": 0.14}, "b": {"600 K": 0.0055, "900 K": 0.087}, "c": {"600 K": 0.04, "900 K": 0.61}}, "undoped_carriers_of_each_sign_per_cm3": {"600 K": 4.7e+17, "900 K": 8.5e+18}, "fermi_level_below_the_valence_band_top_eV": {"300 K": [-0.14, -0.08, -0.02, 0.07], "600 K": [-0.33, -0.22, -0.1, 0.04], "900 K": [-0.38, -0.34, -0.19, 0.0]}, "conductivity_mass_in_electron_masses": {"300 K": [2.8, 2.8, 3.0, 4.0], "600 K": [4.0, 4.0, 4.1, 4.7], "900 K": [4.8, 4.8, 4.9, 5.3]}, "seebeck_mass_in_electron_masses": {"300 K": [3.8, 3.8, 3.8, 3.3], "600 K": [3.4, 3.4, 3.4, 3.3], "900 K": [3.4, 3.4, 3.4, 3.3]}, "highest_power_factor_over_relaxation_time_1e10_W_per_m_K2_s": {"300 K": 8.9, "600 K": 15, "900 K": 22}, "doping_at_that_power_factor_per_cm3": {"300 K": 3e+20, "600 K": 8e+20, "900 K": 1e+21}, "seebeck_coefficient_at_that_power_factor_microvolt_per_K": {"300 K": 180, "600 K": 175, "900 K": 204}, "gap_of_these_bands_eV": 0.7}, "structure": {"cell": {"a": 10.36, "b": 14.264, "c": 3.327}, "sites": [["Ni", "2a", 0, 0, 0], ["Ni", "4g", 0.1484, 0.2681, 0], ["Ta", "4h", 0.1888, 0.8742, 0.5], ["S", "4g", 0.015, 0.8455, 0], ["S", "4g", 0.2122, -0.0002, 0], ["S", "4h", 0.0788, 0.3604, 0.5], ["S", "4h", 0.2321, 0.7086, 0.5]], "relaxed_in": "r²SCAN", "starting_structure": "a measured one from the Crystallography Open Database"}, "ground_state": {"method": "r²SCAN", "program": "dft", "energy_above_hull_meV_per_atom": 0, "magnetic_order": "none"}, "notes_on_the_results": {"notes": ["The undoped crystal's own electrons and holes change the coefficient by 10 μV/K or more up to 10¹⁹ per cm³ at 600 K and up to 10²⁰ at 900 K, and the second set's often at heavier doping and lower temperature too. Those values, of which some even have their sign reversed, hang on the gap, and on giving electrons and holes the same relaxation time. r²SCAN usually makes a gap too narrow.", "The bands have a gap of 0.70 eV, against a gap of 0.71 eV without spin–orbit coupling.", "The sums count the calculated bands' states within 1.2 eV of the band edges, with BoltzTraP2's limit on the Fermi function's argument (fd._FD_XMAX) set to 60. For the second set, our script finds the mean squared velocity at each energy in bins of 0.005 meV, on up to eight randomly shifted k-meshes.", "BoltzTraP2 interpolated the bands from 648 k-points that symmetry leaves distinct, and misses further points near the edges by about 1 meV. The crystal's lattice planes lie up to 14.3 Å apart, so each k-point near a band edge was put on a line of 16 across the zone, at right angles to those planes. As a check, the sums were repeated with lines of half as many, and with a Fourier series that is smoother from one line to the next, each time with other random shifts. That changes the given tables of Seebeck coefficients and conductivities by 5% or less, with a coefficient's size taken as at least 86 μV/K and at most 500. Any that it changes by over 5%, or doesn't give, is null, as is an axis's coefficient wherever its conductivity is. So is any mass or power factor that rests on one, or itself changes by over 10%, or whose best doping isn't settled.", "The undoped values hang on the gap, and the coefficient above all on the assumption that electrons and holes have the same relaxation time. At 300 K so few carriers cross the gap that they aren't given.", "The highest power factor is sought among the dopings of 10¹⁷ to 10²¹ per cm³ that give the coefficient the carriers' own sign, and leave the Fermi level within 0.5 eV of the gap. At 900 K it is still rising at one of those limits.", "The remaining notes are on the crystal's structure and ground state.", "At its size, the gap in r²SCAN is typically 20 to 40% too narrow, by our tests, and can be under half the real one."]}, "run_times": {"this_property": ["r²SCAN+SOC single point with band energies, 3 runs (26 atoms, 40 k-points): from 35 s (bands at 24 k-points) to 1.9 min (bands at 123 k-points) on 16 vCPUs (AMD EPYC), summing to 4.2 min.", "r²SCAN+SOC single point with band energies, 3 runs (26 atoms, 40 k-points): from 2.8 min (bands at 153 k-points) to 7.4 min (bands at 154 k-points) on 16 vCPUs (Intel Xeon), summing to 16 min.", "BoltzTraP2, band interpolation and Boltzmann transport, 3 runs (26 atoms, 28 bands): from 14 s (348 irreducible k-points) to 24 s (648 irreducible k-points) on 4 vCPUs (AMD EPYC), summing to 58 s.", "Together these used 5.6 vCPU-hours."]}}